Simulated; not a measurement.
{"material": "amorphous SiO₂/largely crystalline HfO₂ with an oxide layer of 50% Al and 50% La", "family": "dipole layers between amorphous silica and largely crystalline hafnia", "design": {"dopant": "Al", "codopant": "La", "share": 50}, "added_cations_1e14_per_cm2": {"Al": 3.63, "La": 3.63}, "method": "Learned potentials made this structure. NEP89 quenched the two films, and PET-MAD relaxed them, and then, with every mass set to 25 u, melted the middle of the stack at 5000 K, held it at 3200 K for 4.5 ps, cooled it to 1400 K in 9 ps and then to 100 K, and relaxed it. r²SCAN at 500 eV (PAW, Γ point, dipole correction) then relaxed it for up to 12 steps, towards 0.12 eV/Å. Atoms tagged 0 stayed where the potentials put them, and those tagged 2 moved as one body. The undoped stacks' and crystalline oxides' values were calculated beforehand in the DFT code, with the same PAW files. A threshold shift is the vacuum step of a blank, which is the same stack with a layer of HfO₂, less this stack's.", "check_against_measurements": "This method missed its check: for six elements, differences between mean shifts were 0.32 V off, where 0.25 was allowed and predicting no change gives 0.44. That supports a large change's direction, and not its size. The other quantities are unchecked. Measured with Al alone, in other stacks: +40 mV for each 10¹⁴/cm² (Suarez-Segovia et al., IEEE Electron Device Letters), and +0.12 V for 0.56 nm of its oxide (Zheng et al., IEEE Transactions on Electron Devices, 2022).", "limits": "There is no silicon channel, gate metal or fixed charge, and the layer was put at the interface by hand. The potentials have no explicit long-range electrostatics. PET-MAD's energies favour large dipoles more than r²SCAN's do, so it probably exaggerates differences between layers. The slab's free faces can set its gap. The melt's height is fixed by an assumed volume for each oxide, which the added thickness mostly repeats.", "note": "This is one small glass. Its step scatters from glass to glass by 0.6 to 1.2 V, depending on the layer, so only the mean of many is a prediction. A state's shares are as the DFT code divides it among the atoms, and another division would give other shares.", "zero_of_the_shifts": "The blank only adds HfO₂ to HfO₂, which should shift nothing, yet its vacuum step lies 0.26 ± 0.05 V from that of the stack with no layer, for an unknown cause. So the zero of these shifts is unsure by about that much, and those from the blank were mostly more negative than the measured ones.", "threshold_shift_of_all_cells_V": {"mean": -0.405, "standard_error": 0.08, "cells": 128, "mean_from_the_stack_with_no_layer": -0.14}, "r2SCAN": {"vacuum_step_hafnia_less_silica_eV": -1.219, "slab_gap_eV": 3.805, "highest_filled_state_shares": {"O": 0.94, "Si": 0.0, "Hf": 0.04, "Al": 0.0, "La": 0.01}, "lowest_empty_state_shares": {"O": 0.46, "Si": 0.01, "Hf": 0.53, "Al": 0.0, "La": 0.0}, "threshold_shift_V": -0.611, "largest_force_left_eV_per_angstrom": 0.07, "dopants": {"Al": {"effective_coordination_number": 4.25, "oxygen_bond_angstrom": 1.802, "share_of_its_oxygens_on_Si": 0.12, "share_of_its_oxygens_on_Hf": 0.76}, "La": {"effective_coordination_number": 4.98, "oxygen_bond_angstrom": 2.411, "share_of_its_oxygens_on_Si": 0.42, "share_of_its_oxygens_on_Hf": 0.58}}, "Si_O_Si_bridges": 42, "oxygens_on_one_Si": 12, "O_O_bonds": 0}, "structure_from_the_learned_potentials": {"cell_angstrom": [10.5, 10.5, 29.0], "elements": "O O Si O O Si O O O O Si Si O Si O O Si Si Si O Si O O O Si Si O O O O Si Si O O O O Si O O O O O Si O Si Si O Si O O O O Si O O O O O O O O Si O Si Si Si O O Si O O O O O Hf O O O O O O Hf Hf Hf Hf O Hf Hf O O O O O O O Hf O Hf O O O O O O Hf O Hf Hf O O Hf O Hf O O O O O Hf Hf Hf O O Hf O O O Hf O O O Hf Hf O O Hf O O O O Hf Hf O O Al O O La La O O La O Al La O O Al O O Al O O O", "tags": "10011100110111100111001010010100011010000001010000110001011001111111010121122121211112211111222221211221122211222122111111112222111221221211222211111111111111111111", "positions_angstrom": [[9.57, 7.951, 11.47], [4.109, 6.675, 7.39], [1.584, 4.051, 7.913], [9.156, 10.41, 11.968], [5.391, 6.664, 10.978], [0.511, 7.183, 11.723], [2.352, 7.379, 5.637], [8.678, 5.124, 7.53], [3.329, 2.026, 9.958], [8.826, 3.476, 9.642], [1.629, 8.667, 6.357], [4.741, 7.13, 12.368], [0.406, 5.642, 11.93], [1.435, 8.971, 9.49], [5.947, 3.635, 13.877], [1.655, 8.47, 7.984], [7.398, 9.168, 8.446], [2.275, 6.861, 13.86], [7.848, 0.837, 12.394], [3.37, 2.579, 14.842], [3.836, 0.393, 6.215], [2.869, 3.189, 7.445], [2.483, 3.285, 12.08], [0.127, 3.354, 7.749], [2.327, 0.05, 19.531], [7.943, 5.652, 6.166], [7.91, 9.407, 5.346], [10.497, 9.715, 9.727], [6.96, 10.434, 7.526], [1.475, 7.722, 10.511], [5.672, 6.67, 7.81], [6.789, 10.482, 5.905], [5.194, 10.15, 5.665], [2.572, 10.048, 9.801], [1.103, 7.842, 13.17], [5.534, 3.272, 6.571], [9.282, 9.356, 10.723], [0.074, 8.82, 5.869], [6.182, 8.06, 8.505], [6.534, 6.389, 6.478], [7.602, 4.289, 5.294], [2.514, 9.981, 5.963], [3.943, 3.288, 6.216], [5.014, 0.036, 10.332], [9.007, 8.393, 6.072], [5.006, 10.292, 11.956], [3.984, 0.674, 7.82], [2.973, 6.073, 6.384], [8.116, 2.613, 7.197], [3.692, 1.853, 5.461], [8.352, 1.343, 13.841], [1.811, 4.148, 9.541], [9.042, 3.619, 8.045], [3.614, 4.779, 5.562], [7.008, 1.477, 5.261], [4.235, 4.39, 10.52], [8.846, 6.849, 5.519], [8.852, 3.654, 12.437], [7.484, 1.877, 11.227], [8.65, 8.45, 7.67], [5.913, 5.393, 8.778], [3.754, 0.585, 9.43], [6.532, 10.396, 12.602], [8.054, 3.416, 11.078], [2.918, 3.48, 10.531], [5.593, 5.189, 10.342], [4.708, 8.75, 12.4], [6.817, 4.437, 11.014], [7.038, 2.917, 6.031], [7.876, 9.486, 9.945], [1.665, 5.462, 7.135], [3.968, 0.767, 12.655], [0.446, 6.127, 23.733], [6.224, 6.519, 16.591], [3.233, 4.222, 19.566], [8.086, 7.868, 21.724], [5.366, 0.872, 21.919], [6.937, 1.739, 16.235], [8.13, 2.616, 23.678], [3.866, 9.993, 19.991], [0.441, 2.627, 23.738], [5.836, 2.71, 17.821], [5.338, 6.522, 18.423], [7.523, 3.009, 14.754], [0.162, 2.717, 18.336], [0.439, 9.629, 23.739], [6.838, 4.367, 23.306], [8.169, 7.709, 19.581], [8.882, 9.581, 20.01], [6.239, 8.274, 19.11], [8.518, 6.977, 15.274], [9.876, 6.526, 20.13], [8.086, 4.365, 21.72], [8.13, 9.613, 23.684], [5.365, 4.372, 21.916], [1.588, 7.878, 23.31], [0.116, 0.875, 21.922], [4.947, 9.795, 18.189], [2.836, 7.884, 21.723], [0.94, 2.236, 16.568], [6.629, 4.077, 16.474], [8.086, 0.864, 21.726], [5.365, 7.876, 21.918], [9.106, 4.28, 18.138], [2.328, 8.468, 16.633], [0.114, 7.877, 21.923], [4.25, 2.623, 22.205], [6.837, 7.868, 23.309], [1.269, 9.402, 20.028], [6.614, 0.504, 18.538], [1.586, 0.877, 23.313], [8.135, 6.112, 23.679], [9.501, 2.622, 22.207], [9.391, 2.683, 20.116], [5.689, 2.621, 23.733], [2.882, 9.629, 23.683], [3.172, 7.577, 15.016], [4.236, 2.67, 20.073], [1.304, 7.463, 20.013], [8.132, 5.483, 16.718], [8.181, 1.008, 19.642], [6.12, 9.676, 16.511], [3.933, 6.122, 19.996], [2.679, 1.381, 16.3], [2.837, 4.375, 21.72], [2.887, 6.127, 23.674], [2.884, 2.63, 23.682], [9.503, 6.121, 22.207], [1.898, 5.44, 14.499], [8.968, 4.285, 15.285], [4.171, 7.981, 17.594], [9.499, 9.624, 22.21], [6.835, 0.867, 23.31], [8.87, 7.367, 17.754], [5.693, 6.121, 23.73], [4.254, 6.124, 22.201], [1.619, 7.323, 18.159], [0.115, 4.372, 21.922], [4.381, 1.384, 17.437], [0.497, 8.416, 15.872], [1.591, 4.375, 23.308], [4.249, 9.625, 22.208], [5.688, 9.62, 23.736], [2.836, 0.881, 21.726], [9.372, 8.133, 16.279], [7.176, 5.76, 19.267], [5.585, 6.578, 13.633], [0.155, 10.246, 14.235], [0.338, 3.987, 13.518], [4.539, 4.469, 17.937], [8.652, 9.69, 15.849], [4.567, 4.843, 15.037], [2.302, 10.222, 15.357], [7.628, 0.265, 16.856], [6.597, 8.256, 14.85], [2.676, 10.128, 17.878], [7.002, 2.876, 19.415], [2.857, 1.963, 13.224], [1.436, 4.15, 18.847], [3.254, 6.54, 12.58], [8.15, 4.207, 19.706], [1.549, 1.44, 19.255], [1.162, 1.561, 13.554], [9.084, 1.102, 17.882]]}, "structure_after_r2SCAN": {"cell_angstrom": [10.5, 10.5, 29.0], "elements": "O O Si O O Si O O O O Si Si O Si O O Si Si Si O Si O O O Si Si O O O O Si Si O O O O Si O O O O O Si O Si Si O Si O O O O Si O O O O O O O O Si O Si Si Si O O Si O O O O O Hf O O O O O O Hf Hf Hf Hf O Hf Hf O O O O O O O Hf O Hf O O O O O O Hf O Hf Hf O O Hf O Hf O O O O O Hf Hf Hf O O Hf O O O Hf O O O Hf Hf O O Hf O O O O Hf Hf O O Al O O La La O O La O Al La O O Al O O Al O O O", "tags": "10011100110111100111001010010100011010000001010000110001011001111111010121122121211112211111222221211221122211222122111111112222111221221211222211111111111111111111", "positions_angstrom": [[9.514, 7.971, 11.391], [4.109, 6.675, 7.39], [1.584, 4.051, 7.913], [9.094, 10.457, 11.941], [5.205, 6.62, 10.903], [0.45, 7.218, 11.684], [2.352, 7.379, 5.637], [8.678, 5.124, 7.53], [3.03, 1.966, 9.946], [8.853, 3.512, 9.655], [1.629, 8.667, 6.357], [4.679, 7.238, 12.279], [0.344, 5.69, 11.964], [1.436, 8.954, 9.489], [5.847, 3.771, 13.652], [1.655, 8.47, 7.984], [7.398, 9.168, 8.446], [2.23, 7.092, 13.828], [7.786, 0.901, 12.347], [3.265, 2.821, 14.816], [3.836, 0.393, 6.215], [2.869, 3.189, 7.445], [2.561, 3.446, 12.086], [0.127, 3.354, 7.749], [2.44, 0.513, 19.33], [7.943, 5.652, 6.166], [7.91, 9.407, 5.346], [10.53, 9.766, 9.752], [6.96, 10.434, 7.526], [1.425, 7.668, 10.453], [5.672, 6.67, 7.81], [6.789, 10.482, 5.905], [5.194, 10.15, 5.665], [2.643, 9.942, 9.822], [1.064, 7.988, 13.052], [5.534, 3.272, 6.571], [9.273, 9.403, 10.697], [0.074, 8.82, 5.869], [6.182, 8.06, 8.505], [6.534, 6.389, 6.478], [7.602, 4.289, 5.294], [2.514, 9.981, 5.963], [3.943, 3.288, 6.216], [5.006, 0.242, 10.306], [9.007, 8.393, 6.072], [4.943, 10.404, 11.901], [3.984, 0.674, 7.82], [2.973, 6.073, 6.384], [8.116, 2.613, 7.197], [3.692, 1.853, 5.461], [8.236, 1.443, 13.788], [1.84, 4.235, 9.529], [9.042, 3.619, 8.045], [3.614, 4.779, 5.562], [7.008, 1.477, 5.261], [4.364, 4.145, 10.398], [8.846, 6.849, 5.519], [8.781, 3.696, 12.502], [7.45, 1.953, 11.186], [8.65, 8.45, 7.67], [5.913, 5.393, 8.778], [3.683, 0.609, 9.415], [6.479, 10.435, 12.539], [8.056, 3.486, 11.082], [2.905, 3.483, 10.508], [5.581, 5.159, 10.323], [4.576, 8.848, 12.186], [6.887, 4.58, 11.015], [7.038, 2.917, 6.031], [7.867, 9.534, 9.928], [1.665, 5.462, 7.135], [3.95, 0.864, 12.685], [0.448, 6.61, 23.547], [6.296, 6.914, 16.471], [3.244, 4.684, 19.372], [8.088, 8.352, 21.538], [5.368, 1.356, 21.733], [7.052, 2.163, 16.094], [8.133, 3.1, 23.492], [3.954, 10.471, 19.836], [0.443, 3.11, 23.552], [5.892, 3.118, 17.58], [5.363, 6.931, 18.259], [7.52, 3.315, 14.46], [0.1, 3.274, 18.077], [0.441, 10.113, 23.553], [6.841, 4.851, 23.12], [8.189, 8.148, 19.387], [8.928, 10.022, 19.824], [6.27, 8.707, 18.914], [8.534, 7.341, 15.064], [9.906, 7.01, 19.954], [8.089, 4.849, 21.534], [8.133, 10.096, 23.498], [5.368, 4.856, 21.73], [1.59, 8.362, 23.124], [0.118, 1.358, 21.736], [5.019, 10.185, 17.99], [2.838, 8.367, 21.537], [0.858, 2.86, 16.299], [6.575, 4.473, 16.139], [8.088, 1.348, 21.54], [5.368, 8.359, 21.732], [9.064, 4.734, 17.947], [2.357, 8.848, 16.467], [0.116, 8.361, 21.737], [4.253, 3.107, 22.019], [6.839, 8.352, 23.122], [1.323, 9.943, 19.859], [6.694, 0.898, 18.344], [1.588, 1.361, 23.127], [8.138, 6.596, 23.493], [9.504, 3.105, 22.021], [9.418, 3.158, 19.924], [5.692, 3.104, 23.547], [2.884, 10.112, 23.497], [3.16, 7.958, 14.837], [4.194, 3.135, 19.929], [1.314, 7.989, 19.866], [8.113, 5.843, 16.449], [8.236, 1.452, 19.444], [6.129, 10.139, 16.292], [3.942, 6.583, 19.818], [2.541, 1.774, 16.422], [2.839, 4.859, 21.534], [2.889, 6.611, 23.488], [2.886, 3.114, 23.495], [9.506, 6.605, 22.02], [1.851, 5.732, 14.587], [8.959, 4.594, 15.09], [4.233, 8.364, 17.363], [9.502, 10.108, 22.024], [6.837, 1.351, 23.124], [8.866, 7.7, 17.576], [5.695, 6.605, 23.544], [4.256, 6.608, 22.015], [1.65, 7.79, 18.036], [0.118, 4.856, 21.736], [4.42, 1.821, 17.284], [0.533, 8.646, 15.688], [1.593, 4.858, 23.122], [4.251, 10.108, 22.022], [5.691, 10.104, 23.55], [2.839, 1.365, 21.54], [9.404, 8.443, 16.122], [7.167, 6.208, 19.194], [5.609, 6.811, 13.524], [0.127, 10.471, 14.092], [0.398, 4.125, 13.623], [4.585, 4.898, 17.771], [8.714, 10.017, 15.787], [4.483, 5.02, 14.823], [2.157, 10.66, 15.369], [7.675, 0.654, 16.675], [6.537, 8.562, 14.739], [2.819, 10.454, 17.735], [7.019, 3.306, 19.204], [2.858, 2.1, 13.226], [1.432, 4.603, 18.676], [3.231, 6.593, 12.616], [8.121, 4.659, 19.545], [1.745, 1.879, 18.722], [1.125, 1.755, 13.39], [9.169, 1.553, 17.712]]}, "run_times": ["melt and quench of 2 cells with the learned potential PET-MAD, 64 runs (164 atoms): 2,289 to 4,539 s each on 4 vCPUs (AMD EPYC, Intel Xeon).", "r²SCAN relaxation, 128 runs (164 atoms): 127 to 995 s each on 16 vCPUs (AMD EPYC, Intel Xeon).", "HSE06 single point, 4 runs (164 atoms): 463 to 758 s each on 16 vCPUs (AMD EPYC)."]}